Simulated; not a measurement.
{"formula": "GdPdSb", "space_group": "P6_3mc", "property": "orbital make-up of the electronic states", "method": {"name": "r²SCAN, with Löwdin's projections of the states", "program": "our DFT code", "known_error": "In our tests on 61 crystals, our DFT code and VASP agreed within 0.05 eV on a centre and 1 point on a share nine times in ten, but another choice of orbitals often changes a share by 10 to 60% of itself, and typically moves a centre by 0.1 eV, or by 0.3 for an early metal's d and 0.7 for a metal's p."}, "notes": ["Our DFT code projects the states on free atoms' orbitals, made orthogonal by Löwdin's method, and our own script averages over energy, so counts and shares are approximate.", "A shell's centre is the mean energy of the middle 80% of its filled states, over all its element's atoms, and its marks are the means around their 10% and 90% points. Its count includes its share of the bonds, so a formally empty shell has one too.", "r²SCAN puts Gd's filled 4f states about 3 eV too high, and its empty ones too low.", "Energies are from the Fermi level, and states are counted down to −12 eV, or −17 for Gd 5d, Sb 5s and Sb 5p. A shell may have gaps between its marks, so its centre is a mean and needn't be a level. Weight in a distant band can pull a mark far out, and the centre too.", "Densities of states are of both spins, and are converged to about 5%, except beside narrow peaks and in dips. Those at the Fermi level are averaged over about 0.1 eV, so beside a steep edge they take in its tail.", "The rest of the states lies in shells that aren't named, such as most elements' outer s, or in no orbital, as between the atoms. Most metals' empty p shells aren't projected on, so their neighbours' counts and shares take in part of that weight.", "The d shell of Gd is wide enough to take in part of the neighbours' states, so its weight in the filled states and at the Fermi level can be too high.", "These states are calculated without spin–orbit coupling, which would split Gd 4f and Sb 5p.", "The remaining notes are on the crystal's structure and ground state.", "A real form can lie above another if it is made at high pressure or temperature. DFT can also misrank two forms, as r²SCAN puts rutile above anatase, and hcp Co above bcc.", "r²SCAN can choose the wrong magnetic order in a metal."], "caution": "The crystal's structure or ground state is in some doubt; see the notes after the results.", "values": {"filled_shells": {"Gd 5d": {"electrons_per_atom": 2.1, "centre_eV": -3.03, "lower_mark_eV": null, "upper_mark_eV": -1.0}, "Gd 4f": {"electrons_per_atom": 7.1, "centre_eV": -5.91, "lower_mark_eV": -6.0, "upper_mark_eV": -5.9}, "Pd 4d": {"electrons_per_atom": 9.3, "centre_eV": -3.55, "lower_mark_eV": -4.8, "upper_mark_eV": -2.0}, "Sb 5s": {"electrons_per_atom": 1.5, "centre_eV": -10.28, "lower_mark_eV": -10.7, "upper_mark_eV": -6.8}, "Sb 5p": {"electrons_per_atom": 3.7, "centre_eV": -3.42, "lower_mark_eV": -5.3, "upper_mark_eV": -1.3}}, "states_at_the_fermi_level_per_eV_per_atom": 0.095, "mean_states_per_eV_per_atom_in_ranges_from_the_fermi_level": {"−1.5 to 0 eV": 0.37, "−0.3 to 0 eV": 0.047, "0 to 0.3 eV": 0.21, "0 to 1.5 eV": 1.88}, "shares_at_the_fermi_level_percent": {"Gd 5d": 50, "Sb 5p": 26, "Pd 4d": 13, "Gd 4f": 6, "Sb 5s": 1, "the rest": 4}, "states_at_the_fermi_level_per_eV_per_atom_of_its_element": {"Gd 5d": 0.14, "Gd 4f": 0.018, "Pd 4d": 0.038, "Sb 5s": 0.002, "Sb 5p": 0.073}}, "structure": {"cell": {"a": 4.595, "c": 7.511}, "sites": [["Gd", "2a", 0, 0, 0], ["Pd", "2b", "1/3", "2/3", 0.1719], ["Sb", "2b", "1/3", "2/3", 0.7732]], "relaxed_in": "r²SCAN", "starting_structure": "a calculated one from the Materials Project"}, "ground_state": {"method": "r²SCAN", "program": "our DFT code", "energy_above_hull_meV_per_atom": 43, "magnetic_order": "antiferromagnetic", "kind_of_order_is_decided_in_this_method": false}, "notes_on_the_results": {"notes": ["Part of Gd 5d lies far down, among the s bands, which pull its lower mark down to −7.7 eV, so that isn't given as a value.", "Within 1.5 eV of the Fermi level the density of states, per eV and atom and averaged over about 0.1 eV, is highest (7.84) at +1.20 eV. It stays above half of that from +1.07 to +1.33 eV. Within 1.5 eV of the Fermi level it is lowest (0.043) at −0.15 eV.", "The remaining notes are on the crystal's structure and ground state.", "The crystal lies 43 meV per atom above another structure of this formula, one built by analogy with a form of YPdSb, in space group F-43m.", "The magnetic order is undecided, since the lowest states are too close to rank with confidence."]}, "run_times": {"this_property": ["Our DFT code, r²SCAN single point with density of states (12 atoms, 200 k-points, 1,134-point k-mesh for the density of states, spin-polarised): 1.8 min on 16 vCPUs (AMD EPYC)."]}}